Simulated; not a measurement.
{"formula": "Ba(O2)5", "space_group": "P4/mmm", "property": "phonon spectrum", "method": {"name": "harmonic phonons by finite displacements in r²SCAN+rVV10", "program": "Our DFT code for the forces and phonopy 4.13 for the interpolation, with our own scripts for the force constants and sums", "known_error": "In our tests of r²SCAN, 11 of 136 crystals with a measured structure had an imaginary mode, and in 7 crystals whose lowest mode was at 20i to 73i cm⁻¹, VASP's lay within 9 cm⁻¹ of it."}, "notes": ["The force constants are from frozen waves at 6 distinct wavevectors, on a superlattice that is at least 10 Å across. The softest waves were calculated again with more k-points.", "The band gap in r²SCAN+rVV10 is too small for Born charges, so the LO–TO splitting is left out near Γ, and the top of each band of modes may be too low. So may the highest frequency, and any gap between the bands may be too wide or not be real.", "The zone's boundary is listed only where a wave doubles the cell.", "The dispersion's lines are in the reciprocal axes of the conventional cell, and run from Γ up to the wave that doubles the primitive cell. A point with * is interpolated, which is least sure for the lowest branches, and can make a real mode imaginary. Without the LO–TO splitting, its longitudinal modes may be too low at ζ = 0, and any interpolated point is less sure.", "A negative frequency is an imaginary one.", "The remaining notes are on the crystal's structure and ground state.", "A real form can lie above another if it is made at high pressure or temperature. DFT can also misrank two forms, as r²SCAN puts rutile above anatase, and hcp Co above bcc.", "Where the moments lie on non-metals, the gap in r²SCAN+rVV10 can be far narrower than a hybrid functional's.", "r²SCAN+rVV10 can choose the wrong magnetic order, or give one to a crystal that really has none."], "caution": "Some of these results are doubtful; see the notes after them.", "structure": {"cell": {"a": 6.147, "c": 5.133}, "sites": [["Ba", "1a", 0, 0, 0], ["O", "2h", 0.5, 0.5, 0.1176], ["O", "8s", 0.3989, 0, 0.2035]], "relaxed_in": "r²SCAN+rVV10", "starting_structure": "a calculated one from the Alexandria database"}, "values": {"has_imaginary_modes": true, "most_imaginary_frequency_cm-1": -71, "most_imaginary_at": "X", "highest_frequency_cm-1": 1607, "optical_frequencies_at_gamma_cm-1": [-70, -70, -50, -34, 50, 50, 59, 75, 75, 104, 104, 107, 123, 170, 170, 192, 192, 285, 285, 348, 351, 388, 396, 626, 626, 877, 1163, 1453, 1483, 1607], "frequencies_at_zone_boundary_cm-1": {"X": [-71, -51, -36, -21, 19, 26, 41, 43, 48, 75, 76, 85, 92, 110, 124, 125, 170, 192, 193, 204, 278, 285, 350, 351, 395, 396, 625, 626, 1079, 1082, 1436, 1438, 1607], "Z": [-68, -68, -34, -21, -21, 44, 44, 44, 47, 79, 79, 89, 103, 103, 109, 124, 155, 155, 190, 190, 269, 269, 347, 351, 393, 403, 628, 628, 917, 1276, 1414, 1440, 1607], "R": [-68, -44, -36, 11, 28, 38, 48, 70, 79, 80, 81, 86, 92, 111, 119, 125, 154, 185, 190, 192, 259, 269, 349, 351, 400, 400, 627, 628, 1175, 1176, 1411, 1417, 1607], "M": [-51, -51, -31, -23, 17, 42, 42, 57, 60, 77, 77, 92, 114, 114, 124, 124, 159, 184, 200, 230, 276, 280, 351, 351, 394, 394, 625, 626, 1086, 1086, 1431, 1431, 1607], "A": [-43, -43, -35, 37, 46, 52, 66, 77, 77, 83, 83, 86, 115, 115, 119, 119, 148, 182, 199, 211, 257, 261, 351, 351, 399, 399, 627, 628, 1173, 1173, 1412, 1412, 1607]}, "dispersion_cm-1": {"(ζ, 0, 0)": {"ζ = 0": [-70, -70, -50, -34, 0, 0, 0, 50, 50, 59, 75, 75, 104, 104, 107, 123, 171, 171, 192, 192, 285, 285, 348, 351, 388, 396, 626, 626, 877, 1163, 1453, 1483, 1607], "ζ = 1/4*": [-71, -63, -41, -30, -13, 16, 47, 51, 54, 66, 75, 91, 96, 99, 110, 123, 170, 186, 191, 192, 281, 285, 349, 351, 391, 397, 625, 626, 953, 1150, 1442, 1463, 1607], "ζ = 1/2": [-71, -51, -36, -21, 19, 26, 41, 43, 48, 75, 76, 85, 92, 110, 124, 125, 170, 192, 193, 204, 278, 285, 350, 351, 395, 396, 625, 626, 1079, 1082, 1436, 1438, 1607]}, "(ζ, ζ, 0)": {"ζ = 0": [-70, -70, -50, -34, 0, 0, 0, 50, 50, 59, 75, 75, 104, 104, 107, 123, 171, 171, 192, 192, 285, 285, 348, 351, 388, 396, 626, 626, 877, 1163, 1453, 1483, 1607], "ζ = 1/4*": [-64, -62, -31, -28, -17, 46, 46, 62, 63, 70, 85, 90, 91, 97, 113, 121, 169, 187, 196, 201, 280, 282, 350, 351, 392, 396, 625, 626, 999, 1136, 1436, 1451, 1607], "ζ = 1/2": [-51, -51, -31, -23, 17, 42, 42, 57, 60, 77, 77, 92, 114, 114, 124, 124, 159, 184, 200, 230, 276, 280, 351, 351, 394, 394, 625, 626, 1086, 1086, 1431, 1431, 1607]}, "(0, 0, ζ)": {"ζ = 0": [-70, -70, -50, -34, 0, 0, 0, 50, 50, 59, 75, 75, 104, 104, 107, 123, 171, 171, 192, 192, 285, 285, 348, 351, 388, 396, 626, 626, 877, 1163, 1453, 1483, 1607], "ζ = 1/4*": [-69, -69, -33, -14, -14, -13, 34, 47, 47, 74, 77, 77, 103, 103, 108, 123, 163, 163, 191, 191, 276, 276, 347, 351, 390, 400, 627, 627, 897, 1212, 1447, 1456, 1607], "ζ = 1/2": [-68, -68, -34, -21, -21, 44, 44, 44, 47, 79, 79, 89, 103, 103, 109, 124, 155, 155, 190, 190, 269, 269, 347, 351, 393, 403, 628, 628, 917, 1276, 1414, 1440, 1607]}}, "density_of_states": {"bin_width_cm-1": 100, "percent_of_modes": [29, 20, 7, 11, 1, 0, 6, 0, 0, 1, 2, 3, 1, 0, 6, 0, 3], "percent_imaginary": 10.7}, "mean_frequency_cm-1": null, "zero_point_energy_meV_per_atom": null, "vibrational_entropy_J_per_K_mol_atoms": null, "isochoric_heat_capacity_J_per_K_mol_atoms": null}, "ground_state": {"method": "r²SCAN+rVV10", "program": "our DFT code", "energy_above_hull_meV_per_atom": 189, "magnetic_order": "antiferromagnetic", "kind_of_order_is_decided_in_this_method": false}, "notes_on_the_results": {"notes": ["With so small a gap the electrons are smeared by 0.15 eV, as a metal's are, which can put some of them across it.", "There are imaginary modes at 6 of the 6 wavevectors that were calculated. The lowest calculated mode is 71i cm⁻¹ at X. It has 100% of its kinetic energy on O, and moves the atoms mostly perpendicular to c. O moves furthest. So the crystal would distort at 0 K, unless zero-point motion prevents it. Heat can make such a structure stable, which harmonic phonons can't show.", "The sums over the modes don't count as values, since they need every mode to be real. With every imaginary mode, which is 10.7% of all, taken as a real one of the same size, the sums over the zone give a mean frequency of 358 cm⁻¹, a zero-point energy of 66.6 meV per atom, and at 298 K an entropy of 33.7 and a heat capacity of 19.5 J/(K·mol of atoms). The lowest gap in the spectrum runs from 125 to 148 cm⁻¹.", "The forces are those of its calculated antiferromagnetic order at 0 K.", "The remaining notes are on the crystal's structure and ground state.", "Another structure of this formula, one from the Materials Project in space group P4/mcc, lies 22 meV per atom below the crystal.", "The magnetic order is undecided, since the lowest states are too close to rank with confidence."]}, "run_times": {"this_property": ["Our DFT code, r²SCAN+rVV10 single point, 62 runs (spin-polarised): from 17 s (22 atoms, 192 k-points) to 5.6 min (44 atoms, 216 k-points) on 16 vCPUs (AMD EPYC), summing to 2.7 h.", "phonopy, phonon spectrum and thermal properties from given force constants (11 atoms): 2 s on 4 vCPUs (AMD EPYC).", "phonopy, phonon density of states from given force constants (11 atoms): 2 s on 4 vCPUs (AMD EPYC).", "phonopy, phonon dispersion from given force constants (11 atoms): 1 s on 4 vCPUs (AMD EPYC).", "Together these used 44 vCPU-hours."]}}